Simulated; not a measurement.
{"material": "amorphous Ti₅₀Cu₂₉B₂₁", "family": "amorphous metals", "design": {"base": "Ti", "second": "Cu", "second_percent": 29, "third": "B", "third_percent": 21, "fourth": null, "fourth_percent": 0}, "nominal_atomic_percent": {"B": 21.0, "Cu": 29.0, "Ti": 50.0}, "method": "One cell of this glass, which learned potentials quenched from the melt and DFT then relaxed. One cell's values scatter about the glass's. So fast a quench leaves more disorder than a real glass has, and the composition may really crystallise or unmix. VASP then calculated the cells in r²SCAN at one k-point, without spin. A cell counts as relaxed if no force is over 0.15 eV/Å. For the moduli, our DFT code relaxed the atoms of this cell further, to a tolerance of 0.01 eV/Å, in r²SCAN at one k-point, at VASP's volume and with spin treated as in VASP. No atom moved by more than 0.07 Å. Our DFT code then relaxed the atoms again under each of six strains, at ±1%. A cell gives no moduli if an atom then moves by over 0.15 Å. One k-point is coarse for a metal, so a finer mesh could move the moduli either way. The moduli are Voigt's averages, an upper bound. Neighbours are counted within the mean of their solid-angle shells (but within 0.4 Å of the sum of their covalent radii for a pair of B or P with B, Si, P or Ge), and their means are over the atoms. The mean bond length averages each kind of bond's median. The formation energy is from the elements' crystals and molecules, whose runs had their own cutoff and k-meshes, with no correction.", "check_against_measurements": {"summary": "Against measurements on amorphous metals, this method's mean error, and its root-mean-square error in a change, were: density 3% high and 9% (31 cases); Young's modulus 9% low and 17% (58 cases, and 2 with no value). Over amorphous materials of all sorts, they were 1% high and 2% for 50 bond lengths, and 1% high and 13% for 53 coordination numbers. No formation energy or thermal conductivity was compared. Magnetisations were compared almost only for alloys rich in Fe, Co and Ni. The spins start parallel, so a dilute alloy can keep a moment here and really be no ferromagnet, as Co₄₅Y₅₅ did, with 0.12 T. Moduli for which DFT relaxed the atoms under strain, as here, weren't compared with measurements. In those that were, a learned potential proposed how the atoms shift, which relaxes them less fully, and so gives stiffer values. So this record's method is probably further below measured moduli, on average, than that comparison shows.", "properties": {"density": {"bar": "missed, with an error in a change of 9%, against a bar of 5.5% and 80% for predicting no change", "least_change_taken_as_resolved": "10%"}, "Young's modulus": {"bar": "unchecked", "least_change_taken_as_resolved": "22%"}}}, "atoms_in_the_cell": {"B": 21, "Cu": 29, "Ti": 50}, "density_g_per_cm3": 5.626, "youngs_modulus_gpa": 92.191, "mean_coordination": 11.68, "mean_bond_length_angstrom": 2.642, "formation_energy_ev_per_atom": -0.159, "bulk_modulus_gpa": 144.123, "shear_modulus_gpa": 33.082, "failures": [], "structure_from_the_learned_potential": {"cubic_cell_side_angstrom": 10.969, "positions_angstrom": {"B": [[1.147, 6.245, 7.888], [7.416, 2.839, 7.616], [10.155, 3.894, 4.736], [3.191, 8.428, 8.99], [2.061, 7.199, 0.772], [3.879, 0.537, 7.438], [10.379, 5.893, 7.453], [8.218, 1.843, 3.531], [10.166, 8.531, 5.021], [7.578, 10.441, 5.968], [3.457, 10.604, 1.385], [1.153, 6.889, 2.193], [10.812, 0.126, 6.937], [1.648, 3.325, 2.727], [7.154, 5.732, 9.866], [1.632, 7.948, 8.345], [2.312, 4.895, 7.932], [4.45, 0.725, 2.642], [9.217, 2.448, 4.817], [1.972, 2.528, 1.201], [6.202, 9.01, 10.343]], "Cu": [[8.222, 2.899, 1.221], [9.738, 1.241, 10.772], [10.794, 10.88, 2.364], [0.576, 7.816, 6.579], [7.023, 5.604, 5.306], [10.101, 9.573, 0.488], [3.982, 5.76, 0.585], [5.455, 9.272, 5.405], [10.866, 1.819, 8.392], [6.18, 7.05, 0.526], [5.833, 8.245, 2.848], [3.995, 1.531, 0.664], [8.312, 6.846, 7.303], [10.122, 4.217, 0.449], [2.411, 0.596, 5.802], [5.839, 0.357, 6.812], [3.374, 7.193, 2.502], [2.894, 9.096, 5.653], [7.956, 6.683, 3.143], [5.895, 7.184, 6.796], [4.364, 9.298, 7.51], [2.332, 2.887, 4.717], [9.126, 5.528, 9.229], [10.628, 7.526, 8.857], [6.309, 1.748, 10.833], [4.271, 4.862, 8.663], [5.329, 4.007, 4.346], [0.666, 2.588, 10.604], [1.447, 8.841, 10.25]], "Ti": [[6.964, 2.367, 5.454], [4.441, 10.673, 9.591], [5.387, 2.292, 8.407], [9.232, 3.947, 6.814], [3.16, 6.945, 7.002], [4.664, 6.902, 4.707], [8.281, 3.128, 9.619], [8.19, 7.892, 9.773], [5.749, 5.554, 2.54], [2.404, 2.384, 7.706], [5.776, 10.557, 1.156], [1.866, 10.193, 7.884], [6.194, 2.251, 2.535], [10.758, 5.276, 2.969], [8.391, 0.383, 1.766], [8.256, 5.632, 0.866], [5.236, 7.199, 9.238], [9.453, 9.275, 6.969], [0.939, 4.879, 6.08], [3.013, 3.415, 10.168], [3.826, 3.426, 2.261], [10.377, 10.317, 9.168], [0.238, 2.019, 5.756], [4.423, 1.412, 4.834], [6.661, 4.882, 7.803], [3.808, 9.682, 3.419], [10.767, 6.981, 0.381], [7.823, 8.755, 1.364], [0.382, 4.409, 8.999], [8.625, 0.978, 7.384], [10.479, 2.465, 2.701], [7.645, 10.726, 10.065], [7.771, 8.416, 4.935], [10.117, 8.197, 2.887], [0.776, 10.078, 4.717], [2.612, 5.145, 3.798], [1.568, 9.179, 1.88], [3.968, 4.331, 6.294], [9.293, 0.076, 4.65], [1.698, 0.392, 10.957], [5.815, 4.262, 10.843], [3.952, 8.548, 0.376], [8.222, 4.166, 3.605], [6.594, 10.886, 3.834], [1.611, 4.864, 1.027], [1.385, 7.415, 4.33], [6.871, 9.275, 7.874], [2.162, 0.985, 2.859], [9.636, 6.322, 5.201], [2.417, 6.385, 9.728]]}}, "structure_relaxed_by_dft": {"cubic_cell_side_angstrom": 10.962, "positions_angstrom": {"B": [[1.173, 6.279, 7.856], [7.422, 2.912, 7.607], [10.145, 3.881, 4.748], [3.203, 8.451, 8.976], [2.063, 7.192, 0.773], [3.84, 0.591, 7.495], [10.36, 5.919, 7.452], [8.123, 1.83, 3.636], [10.163, 8.48, 5.003], [7.538, 10.289, 5.984], [3.455, 10.545, 1.504], [1.113, 6.831, 2.165], [10.696, 0.089, 6.944], [1.635, 3.249, 2.629], [7.156, 5.873, 9.888], [1.658, 7.949, 8.331], [2.314, 4.912, 7.895], [4.451, 0.703, 2.753], [9.17, 2.433, 4.895], [2.085, 2.465, 1.118], [6.239, 9.077, 10.328]], "Cu": [[8.19, 2.827, 1.148], [9.953, 1.27, 0.078], [10.814, 10.872, 2.397], [0.567, 7.822, 6.568], [7.065, 5.615, 5.314], [10.145, 9.573, 0.511], [4.051, 5.768, 0.522], [5.456, 9.145, 5.402], [10.76, 1.802, 8.411], [6.211, 7.104, 0.493], [5.827, 8.231, 2.831], [3.977, 1.454, 0.771], [8.347, 6.859, 7.3], [10.188, 4.015, 0.446], [2.362, 0.601, 5.847], [5.775, 0.316, 6.645], [3.369, 7.123, 2.485], [2.824, 9.078, 5.661], [7.968, 6.633, 3.084], [5.961, 7.206, 6.804], [4.324, 9.363, 7.474], [2.128, 2.859, 4.659], [9.099, 5.502, 9.226], [10.608, 7.567, 8.818], [6.156, 1.791, 10.783], [4.287, 4.884, 8.589], [5.323, 4.074, 4.291], [0.912, 2.54, 10.397], [1.437, 8.813, 10.245]], "Ti": [[6.867, 2.565, 5.484], [4.566, 10.678, 9.546], [5.417, 2.27, 8.27], [9.238, 3.964, 6.821], [3.222, 6.958, 6.97], [4.686, 6.779, 4.664], [8.425, 2.933, 9.547], [8.223, 7.941, 9.767], [5.779, 5.574, 2.448], [2.381, 2.46, 7.743], [5.774, 10.526, 1.243], [1.77, 10.179, 7.884], [6.16, 2.262, 2.499], [10.618, 5.275, 2.846], [8.394, 0.377, 1.895], [8.329, 5.57, 0.84], [5.219, 7.253, 9.214], [9.386, 9.249, 6.937], [0.906, 4.863, 6.107], [3.267, 3.37, 10.175], [3.821, 3.466, 2.288], [10.247, 10.362, 9.17], [0.172, 2.005, 5.881], [4.317, 1.561, 4.892], [6.678, 4.929, 7.838], [3.811, 9.626, 3.511], [10.76, 6.892, 0.319], [7.875, 8.749, 1.348], [0.388, 4.456, 9.003], [8.476, 1.012, 7.282], [10.444, 2.431, 2.845], [7.669, 10.895, 10.145], [7.802, 8.412, 4.783], [10.132, 8.144, 2.838], [0.72, 10.079, 4.762], [2.397, 5.136, 3.737], [1.605, 9.153, 1.931], [3.907, 4.359, 6.213], [9.259, 0.108, 4.677], [1.688, 0.309, 0.07], [5.932, 4.308, 10.812], [3.943, 8.57, 0.368], [8.189, 4.138, 3.576], [6.544, 10.947, 3.947], [1.67, 4.857, 0.983], [1.365, 7.452, 4.313], [6.839, 9.358, 7.947], [2.155, 0.964, 2.862], [9.671, 6.28, 5.174], [2.434, 6.377, 9.711]]}}, "run_times": ["tight r²SCAN relaxation in our DFT code, 6 runs (100 atoms): 25 to 124 s each on 16 vCPUs (AMD EPYC, Intel Xeon).", "r²SCAN relaxations in our DFT code at a strain of each sign, 18 runs (100 atoms): 47 to 221 s each on 16 vCPUs (AMD EPYC, Intel Xeon)."]}